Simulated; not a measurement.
{"formula": "Ca3SnF2", "space_group": "Cmcm", "property": "relaxed structure and formation energy", "method": {"name": "r²SCAN", "program": "dft", "known_error": "On oxides and halides in our tests, it missed measured formation enthalpies by 0.07 eV per atom and volumes by 1% on average. Its competing phases and elements may have used any of our builds. Put on one zero, their energies agreed within 0.13 meV per atom in nine of ten, but about one magnetic run in fifty ended in another state."}, "notes": ["A learned potential took the relaxation's first steps, and DFT finished it. No distortion of lower symmetry was looked for, except any that an order of spins or orbitals brings, so the crystal may be unstable against one.", "The values with spin–orbit coupling rest on a further run, with no atom moved. All the others leave it out.", "The hull is built from a list of measured and predicted phases of these elements, in the same method. Most of those were relaxed by a learned potential and then loosely by DFT, which in a few left the potential's cell as it was.", "A label such as Ca1 counts that element's sites, in the structure's order.", "The formation energy is relative to fcc Ca, grey Sn and F₂ molecules.", "Our list of phases has no other structure of this formula, so none was compared.", "The gap in r²SCAN is typically 20 to 30% too narrow, by our tests."], "structure": {"cell": {"a": 8.976, "b": 11.615, "c": 5.262}, "sites": [["Ca", "4c", 0, 0.1114, 0.25], ["Ca", "8g", 0.2013, 0.3865, 0.25], ["Sn", "4c", 0, 0.6959, 0.25], ["F", "8e", 0.1529, 0, 0]], "relaxed_in": "r²SCAN", "before_relaxation": {"source": "a calculated one from the Alexandria database", "space_group": "Cmcm", "cell": {"a": 9.033, "b": 11.707, "c": 5.311}, "sites": [["Ca", "4c", 0, 0.112, 0.25], ["Ca", "8g", 0.2006, 0.3855, 0.25], ["Sn", "4c", 0, 0.6961, 0.25], ["F", "8e", 0.1542, 0, 0]]}}, "values": {"formation_energy_eV_per_atom": -2.497, "energy_above_hull_meV_per_atom": 8, "cohesive_energy_eV_per_atom": 4.38, "band_gap_eV": 1.27, "gap_is_direct": true, "least_direct_gap_eV": 1.27, "density_g_per_cm3": 3.35, "volume_Å3_per_atom": 22.86, "magnetic_order": "none", "formation_energy_with_spin_orbit_eV_per_atom": -2.497, "band_gap_with_spin_orbit_eV": 1.21, "least_direct_gap_with_spin_orbit_eV": 1.21, "dimensions_of_bonding": 3, "is_polar": false, "nearest_neighbours_Å": {"Ca–F": 2.28, "Ca–Sn": 3.33}, "neighbours": {"Ca1": "4 F at 2.30 Å and 2 Sn at 3.45 Å [CaF₄, all to one side, with angles of 70, 73 and 112°]", "Ca2": "2 F at 2.28 Å (71° apart), 4 Sn (2 at 3.33, 1 at 3.48 and 1 at 4.02 Å) and 7 Ca at 3.61 to 3.76 Å", "Sn": "10 Ca (8 at 3.33 to 3.48 and 2 at 4.02 Å) [2 more Ca at 4.59 Å]", "F": "4 Ca (2 at 2.28 and 2 at 2.30 Å) [FCa₄ tetrahedron]"}, "lowest_mixture_of_other_formulas": [{"formula": "CaF2", "space_group": "Fm-3m", "share_of_atoms": 0.5, "formation_energy_eV_per_atom": -4.245, "structure_is_from": "the Materials Project"}, {"formula": "Ca2Sn", "space_group": "Pnma", "share_of_atoms": 0.5, "formation_energy_eV_per_atom": -0.766, "structure_is_from": "the Materials Project"}], "energy_above_that_mixture_meV_per_atom": 8}, "notes_on_the_results": {"notes": ["Through its 4 F, Ca1 shares edges with 4 Ca, and corners with 4 Ca (Ca–F–Ca 110°). Through its 2 F, Ca2 shares an edge with 1 Ca, and corners with 4 Ca (Ca–F–Ca 110°). That count leaves out Sn.", "The relaxed crystal is itself among the listed phases, one from Alexandria.", "No moments survive from a start with parallel spins.", "The band gap is direct, at Γ."]}, "run_times": {"relaxation_and_ground_state": ["The learned potential PET-MAD, first guess at the structure, which DFT may not use (12 atoms): 14 s on 4 vCPUs (AMD EPYC).", "r²SCAN single point, 3 runs (12 atoms): from 7 s (24 k-points) to 17 s (175 k-points) on 4 vCPUs (AMD EPYC), summing to 36 s.", "r²SCAN relaxation (12 atoms, 45 k-points, 5 steps): 14 s on 4 vCPUs (AMD EPYC).", "r²SCAN single point with band energies, 5 runs (12 atoms, 45 k-points): from 11 s (bands at 13 k-points) to 17 s (bands at 56 k-points) on 4 vCPUs (AMD EPYC), summing to 65 s.", "r²SCAN+SOC single point with band energies (12 atoms, 24 k-points, bands at 12 k-points): 9 s on 16 vCPUs (AMD EPYC).", "Together these used 11 vCPU-minutes."]}}